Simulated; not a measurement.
{"formula": "BiZnInF6", "space_group": "P312", "property": "band gap under pressure", "method": {"name": "r²SCAN, from cells of slightly less and more volume with the shape and atoms relaxed, at 0 K", "program": "dft", "known_error": "In our tests of r²SCAN on nine mostly stiff crystals without moments, the gap's dE/d ln V was on average 1.0 eV from the measured one and its dE/dP 7 meV per GPa, though a soft crystal's error per GPa can be many times that."}, "notes": ["The slopes leave out spin–orbit coupling, which can change them.", "The remaining notes are on the crystal's structure and ground state.", "Without spin–orbit coupling, the gap in r²SCAN of a compound of Pb, Bi or Po can be far wider than the real one, as it is in PbTe and Bi₂Te₃.", "With spin–orbit coupling a gap in r²SCAN is usually too narrow, so it needn't be nearer the real one than the gap without."], "values": {"gap_slope_with_pressure_meV_per_GPa": -317, "gap_slope_with_log_volume_eV": 6.92, "least_direct_gap_slope_with_log_volume_eV": 6.44, "hydrostatic_bulk_modulus_GPa": 21.8}, "structure": {"cell": {"a": 5.84, "c": 5.622}, "sites": [["Bi", "1a", 0, 0, 0], ["Zn", "1c", "1/3", "2/3", 0], ["In", "1f", "2/3", "1/3", 0.5], ["F", "6l", 0.0571, 0.3625, 0.2019]], "relaxed_in": "r²SCAN", "starting_structure": "a calculated one from the Alexandria database"}, "ground_state": {"method": "r²SCAN", "program": "dft", "energy_above_hull_meV_per_atom": 178, "band_gap_eV": 3.68, "band_gap_with_spin_orbit_eV": 2.88, "magnetic_order": "none"}, "notes_on_the_results": {"notes": ["With 2% less and more volume (steps of 0.02 in ln V), and the shape and atoms relaxed, the pressure changes by +0.45 and −0.42 GPa, which is a bulk modulus of 21.8 GPa. Each 1% of volume changes a by 0.01% and c by 0.99%.", "The r²SCAN gap changes by −139 meV when squeezed and by +138 meV when stretched, so dE/d ln V is 6.92 eV and dE/dP is −317.0 meV per GPa.", "The least direct gap changes by −127 meV when squeezed and by +131 meV when stretched, so its dE/d ln V is 6.44 eV and its dE/dP is −295.1 meV per GPa."]}, "run_times": {"this_property": ["r²SCAN relaxation in a fixed cell, 5 runs (9 atoms, 7×7×7 k-mesh): from 7 s (1 step) to 11 s (3 steps) on 16 vCPUs (AMD EPYC), summing to 42 s.", "r²SCAN single point with band energies, 3 runs (9 atoms, 4×4×4 k-mesh): from 11 s (bands at 43 k-points) to 12 s (bands at 42 k-points) on 4 vCPUs (AMD EPYC), summing to 35 s.", "Together these used 14 vCPU-minutes."]}}